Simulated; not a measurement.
{"formula": "LiAg3Pd3O8", "space_group": "C2/m", "property": "effective masses", "method": {"name": "r²SCAN without spin–orbit coupling or phonons, as the bare bands' conductivity masses, averaged over each edge's carriers at 300 K", "program": "The DFT code and BoltzTraP2 26.3.1", "known_error": "Our tests don't cover masses that fail their checks, or that are from a gap under 0.1 eV."}, "notes": ["Carrier masses, by BoltzTraP2 on the DFT code's bands in r²SCAN without spin–orbit coupling, whose gap is 0.07 eV. They are averaged over the carriers in all of a band edge's valleys at 300 K, with one relaxation time. Below, k is in the reciprocal axes of the conventional cell. The figures in these notes are only a guide, and aren't given as values.", "The remaining notes are on the crystal's structure and ground state.", "r²SCAN puts Cu's and Ag's filled d levels too high, so such a compound's gap is typically 0.8 to 1.5 eV too narrow, and can close."], "caution": "Some of these results are doubtful; see the notes after them.", "structure": {"cell": {"a": 10.487, "b": 6.02, "c": 6.941, "beta": 116.85}, "sites": [["Li", "2a", 0, 0, 0], ["Ag", "2d", 0, 0.5, 0.5], ["Ag", "4f", 0.25, 0.25, 0.5], ["Pd", "2b", 0, 0.5, 0], ["Pd", "4e", 0.25, 0.25, 0], ["O", "4i", 0.1242, 0, 0.8291], ["O", "4i", 0.3827, 0, 0.1626], ["O", "8j", 0.1354, 0.2554, 0.1665]], "relaxed_in": "r²SCAN", "starting_structure": "a calculated one from the Alexandria database"}, "values": {"electron_mass_mₑ": null, "hole_mass_mₑ": null}, "ground_state": {"method": "r²SCAN", "program": "dft", "energy_above_hull_meV_per_atom": 53, "magnetic_order": "none"}, "notes_on_the_results": {"notes": ["Electrons, whose edge lies at a point near k = (0.79, 0.01, −0.27): 0.52 mₑ at 7° from a, 0.88 at 7° from the normal to the ab plane and 1.05 along b, with a harmonic mean of 0.75. Their density-of-states mass, with all bands and valleys, is 1.18 mₑ. At the edge's own wavevector, the next band lies 0.85 eV higher. Among the states within 0.1 eV of the edge, that vertical distance falls to about 0.43 eV.", "Holes, whose edge lies at Γ: 1.54 mₑ along b, 7.62 at 7° from [10−1] and 29.1 at 19° from [101], with a harmonic mean of 3.68. Their density-of-states mass, with all bands and valleys, is 6.64 mₑ. At the edge's own wavevector, the next band lies 0.15 eV lower. Among the states within 0.1 eV of the edge, that vertical distance is no smaller.", "With a gap under 0.1 eV the masses are unsure, since a slight error in the levels could close it, or change a light mass greatly."]}, "run_times": {"this_property": ["r²SCAN single point with band energies, 5 runs (15 atoms, 120 k-points): from 11 s (bands at 86 k-points) to 62 s (bands at 320 k-points) on 16 vCPUs (Intel Xeon), summing to 2.1 min.", "r²SCAN single point with band energies (15 atoms, 120 k-points, bands at 1 k-point): 16 s on 4 vCPUs (Intel Xeon).", "BoltzTraP2, band interpolation and Boltzmann transport (15 atoms, 4 bands, 594 irreducible k-points): 8 s on 4 vCPUs (Intel Xeon).", "Together these used 36 vCPU-minutes."]}}